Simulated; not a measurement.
{"formula": "Li2SrHgF8", "space_group": "P-1", "property": "band gap", "method": {"name": "HSE06, without phonons or spin–orbit coupling, but for the values that name the coupling", "program": "dft", "known_error": "In our tests on 150 semiconductors to which it gave 1 to 4 eV, HSE06 missed the measured gap by 0.3 eV on average, and was up to about 1 eV too narrow in ionic ones."}, "notes": ["HSE06's band edges were sought on its k-mesh, at points where the ground state's bands lie at or near their edges, and where its own levels pointed to a narrower gap. So a place that symmetry doesn't fix is usually taken from those bands, and is only rough.", "The change that spin–orbit coupling makes to the gap is from HSE06 made self-consistent with it.", "In our tests on 16 gaps under 4 eV, HSE06 with the coupling was 0.2 eV narrower than measured on average, and it can be 1 eV narrower in an ionic crystal.", "Coordinates of k are in the reciprocal axes of the conventional cell."], "caution": "The crystal's structure or ground state is in some doubt; see the notes after the results.", "values": {"band_gap_eV": 1.54, "gap_type": "indirect, but nearly direct", "valence_top_at": "zone-boundary point k = (0.5, 0.5, 0.5)", "conduction_bottom_at": "near k = (0.3, −0.44, 0.13)", "least_direct_gap_eV": 1.56, "least_direct_gap_at": "near k = (0.28, −0.35, 0.12)", "band_gap_with_spin_orbit_eV": 1.61, "least_direct_gap_with_spin_orbit_eV": 1.63}, "structure": {"cell": {"a": 3.982, "b": 5.38, "c": 7.999, "alpha": 75.84, "beta": 83.62, "gamma": 90.52}, "sites": [["Li", "2i", 0.469, 0.3914, 0.1669], ["Sr", "1a", 0, 0, 0], ["Hg", "1b", 0, 0, 0.5], ["F", "2i", 0.1378, 0.8068, 0.3293], ["F", "2i", 0.0638, 0.7124, 0.7967], ["F", "2i", 0.4, 0.229, 0.4233], ["F", "2i", 0.4943, 0.7295, 0.0442]], "relaxed_in": "r²SCAN", "starting_structure": "a calculated one from the Alexandria database"}, "ground_state": {"method": "r²SCAN", "program": "dft", "energy_above_hull_meV_per_atom": 63, "band_gap_eV": 0.58, "band_gap_with_spin_orbit_eV": 0.62, "magnetic_order": "none"}, "notes_on_the_results": {"notes": ["The remaining notes are on the crystal's structure and ground state.", "The crystal's relaxation moved far from the starting structure."]}, "run_times": {"this_property": ["HSE06 single point with band energies, 2 runs (12 atoms): 11 s (30 k-points, bands at 3 k-points) and 37 s (96 k-points, bands at 7 k-points) on 16 vCPUs (Intel Xeon).", "HSE06+SOC single point with band energies (12 atoms, 30 k-points, bands at 3 k-points): 73 s on 16 vCPUs (Intel Xeon).", "Together these used 32 vCPU-minutes."]}}